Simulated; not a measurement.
{"formula": "Na2AuSb", "space_group": "Cmcm", "property": "point defect", "of": {"defect": "Sn on Sb's site"}, "method": {"name": "HSE06 supercell at one k-point, with the atoms held where r²SCAN+rVV10 left them after a search in PBEsol, and corrected for its size", "program": "VASP 6.6.1, with our DFT code for the band gap and the permittivities, and pydefect 0.10.1 for the correction"}, "notes": ["Charges from +3 to −1 were calculated, in a supercell of 48 atoms whose images lie 10.9 Å apart. There, at one mean-value k-point, away from Γ, VASP relaxed 17 defect structures with PBEsol, and then, with r²SCAN+rVV10, the best at each charge that the defect held. A relaxation stops, often at its first step in the second functional, once it is predicted to gain under 4 meV more in the first or 8 meV in the second, and that gain is counted. One that runs out of steps may have up to 50 meV left. The size correction (after Kumagai and Oba) uses a static permittivity of 11 to 29 by axis.", "Only the nearest neighbours are listed, so longer bonds may be left out.", "The remaining notes are on the crystal's structure and ground state.", "Without spin–orbit coupling, a narrow gap in r²SCAN+rVV10 of a compound of Sb, Te, Hg or Tl can be too wide as well as too narrow.", "With spin–orbit coupling a gap in r²SCAN+rVV10 is usually too narrow, so it needn't be nearer the real one than the gap without."], "structure": {"cell": {"a": 9.181, "b": 7.519, "c": 5.82}, "sites": [["Na", "8g", 0.1784, 0.3365, 0.25], ["Au", "4a", 0, 0, 0], ["Sb", "4c", 0, 0.7019, 0.25]], "relaxed_in": "r²SCAN+rVV10", "starting_structure": "a measured one from the Crystallography Open Database"}, "values": {"host_band_gap_eV": 0.67, "stable_charges": [0, -1], "transition_levels": [{"charges": "0/-1", "above_valence_band_eV": 0.4, "below_conduction_band_eV": 0.26}]}, "ground_state": {"method": "r²SCAN+rVV10", "program": "our DFT code", "energy_above_hull_meV_per_atom": 0, "magnetic_order": "none"}, "notes_on_the_results": {"notes": ["VASP then ran HSE06 on four of the defect's structures and on the perfect cell, with the atoms held. Those are the states that were stable in r²SCAN or might become so, and the hybrid hasn't tested any other charge. The valence-band top is the perfect cell's highest level, moved by r²SCAN's step from its k-point to the true top, and the gap of 0.7 eV is HSE06's by our DFT code. These values leave out spin–orbit coupling, which narrows the ground state's gap by 0.15 eV.", "As the Fermi level rises through the gap, the defect's charge goes from 0 to −1. (0/−1) lies 0.40 eV above the valence-band top and 0.26 eV below the conduction-band bottom. No positive state was found to be stable in the gap (though the crossing (+1/0) lies only 0.16 eV inside the valence band).", "Counting from the valence-band top, the study from r²SCAN+rVV10's energies, in the same gap, has (0/−1) at 0.42 eV.", "At a charge of −1, it has 2 Au at 2.67 Å and 8 Na at 3.10 to 3.31 Å, where Sb had 2 Au at 2.67 Å and 8 Na at 3.12 to 3.35 Å. At a charge of 0, with one unpaired electron and 57% of the atoms' spin on one Sn, it has 2 Au at 2.66 Å and 8 Na at 3.15 to 3.38 Å, where Sb had 2 Au at 2.67 Å and 8 Na at 3.12 to 3.35 Å."], "on_the_method": {"known_error": "Only two deep acceptors' levels were checked, which were 0.06 and 0.13 eV deeper than measured."}}, "run_times": {"this_property": ["Our DFT code, r²SCAN single point, 2 runs (8 atoms): 9 s (48 k-points) and 17 s (192 k-points) on 4 vCPUs (Intel Xeon).", "Our DFT code, r²SCAN single point with band energies, 2 runs (8 atoms, 120 k-points): 19 s (bands at 64 k-points) and 23 s (bands at 118 k-points) on 4 vCPUs (AMD EPYC).", "Our DFT code, HSE06 single point with band energies (8 atoms, 105 k-points, bands at 7 k-points): 1.9 min on 16 vCPUs (AMD EPYC).", "Our DFT code, r²SCAN single point with band energies (8 atoms, 108 k-points, bands at 4 k-points): 11 s on 4 vCPUs (AMD EPYC).", "Our DFT code, r²SCAN DFPT Γ-point phonons, permittivity and Born charges with their ground state (8 atoms, 192 k-points, 1,200-point k-mesh for the density and further k-points of its own for the field's response): 1.8 min on 16 vCPUs (AMD EPYC).", "pydefect, finite-size charge corrections, 27 runs: 2 to 4 s each on 4 vCPUs (Intel Xeon), summing to 78 s.", "Its runs, timed or not, include those on the perfect crystal, and the semilocal search for the defect's structures."]}}